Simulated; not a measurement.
{"formula": "Y5BiTe5", "space_group": "C2/m", "property": "band gap", "method": {"name": "HSE06, without phonons or spin–orbit coupling, but for the values that name the coupling", "program": "dft", "known_error": "In our tests HSE06 closed several narrow gaps, of up to 0.3 eV, and an optical one of 0.75 eV. A zero can also be false where the real crystal has a lower symmetry."}, "notes": ["The calculation keeps the crystal's symmetry, so it could miss a gap that needs orbitals or charges to order, or atoms to pair."], "values": {"band_gap_eV": 0.0, "band_gap_with_spin_orbit_eV": 0.0}, "structure": {"cell": {"a": 13.718, "b": 6.167, "c": 8.665, "beta": 108.27}, "sites": [["Y", "2a", 0, 0, 0], ["Y", "4i", 0.3347, 0, 0.1717], ["Y", "4i", 0.3351, 0, 0.6639], ["Bi", "2b", 0, 0.5, 0], ["Te", "2d", 0, 0.5, 0.5], ["Te", "4i", 0.1629, 0, 0.3372], ["Te", "4i", 0.1663, 0, 0.83]], "relaxed_in": "r²SCAN+rVV10", "starting_structure": "a calculated one from the Alexandria database"}, "ground_state": {"method": "r²SCAN+rVV10", "program": "dft", "energy_above_hull_meV_per_atom": 8, "band_gap_eV": 0.0, "band_gap_with_spin_orbit_eV": 0.0, "magnetic_order": "none"}, "notes_on_the_results": {"notes": ["When HSE06 is made self-consistent with spin–orbit coupling, there is still no gap."]}, "run_times": {"this_property": ["HSE06 single point with band energies (11 atoms, 48 k-points, bands at 9 k-points): 65 s on 16 vCPUs (Intel Xeon).", "r²SCAN+SOC single point with band energies (11 atoms, 96 k-points, with a search for the band edges over many further k-points): 36 s on 16 vCPUs (AMD EPYC).", "HSE06+SOC single point with band energies (11 atoms, 48 k-points, bands at 2 k-points): 3.1 min on 32 vCPUs (AMD EPYC).", "r²SCAN single point (11 atoms, 30 k-points): 11 s on 4 vCPUs (AMD EPYC).", "r²SCAN single point (11 atoms, 288 k-points): 14 s on 16 vCPUs (AMD EPYC).", "r²SCAN single point with band energies (11 atoms, 162 k-points, bands at 199 k-points): 18 s on 16 vCPUs (AMD EPYC).", "Together these used 2.2 vCPU-hours."]}}